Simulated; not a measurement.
{"formula": "Ag5AuZn4", "space_group": "C2/m", "property": "Bader charges", "method": {"name": "r²SCAN, with Bader's analysis of the density", "program": "our DFT code", "known_error": "In our tests on over 100 crystals, our DFT code's and VASP's mean charges of an element differed by 0.01 e in the median, and by about 0.3 e at most, in perchlorates, where our DFT code's match a calculation with all the electrons."}, "notes": ["Sites are numbered by element in the order of the structure's list, and are given only where an element's atoms differ by 0.05 e or more.", "A Bader charge is not an oxidation state: in a salt it's usually smaller, and in an alloy it also counts how the atoms share the space.", "Our own script averages the atoms' charges, and gives any maximum of the density on a bond between two like atoms of a non-metal or metalloid to those atoms.", "Electrons between the atoms, as in an electride, count as an atom's unless the density has a maximum there.", "The values leave out spin–orbit coupling."], "structure": {"cell": {"a": 13.986, "b": 2.897, "c": 8.33, "beta": 98.9}, "sites": [["Ag", "2a", 0, 0, 0], ["Ag", "4i", 0.3139, 0, 0.9107], ["Ag", "4i", 0.3479, 0, 0.2678], ["Au", "2c", 0, 0, 0.5], ["Zn", "4i", 0.1845, 0, 0.4155], ["Zn", "4i", 0.458, 0, 0.7389]], "relaxed_in": "r²SCAN", "starting_structure": "a calculated one from the Alexandria database"}, "values": {"mean_charges_e": {"Ag": -0.05, "Au": -0.61, "Zn": 0.22}, "charges_of_unlike_sites_e": {"Ag1": -0.16, "Ag2": -0.05, "Ag3": 0.01, "Zn1": 0.14, "Zn2": 0.29}, "mean_basin_volumes_Å3": {"Ag": 18.4, "Au": 19.9, "Zn": 13.7}}, "ground_state": {"method": "r²SCAN", "program": "our DFT code", "energy_above_hull_meV_per_atom": 88, "magnetic_order": "none"}, "run_times": {"this_property": ["Our DFT code, r²SCAN single point with Bader charges (10 atoms, 540 k-points): 24 s on 16 vCPUs (Intel Xeon)."]}}